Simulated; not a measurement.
{"formula": "MnRh2Pt8", "space_group": "C2/m", "property": "altermagnetism and spin splitting", "method": {"name": "r²SCAN", "program": "dft", "known_error": "Its classing of a given order agreed with a second analysis for all 137 antiferromagnets in our tests, so it is as sure as the calculated order and structure."}, "notes": ["The values leave out spin–orbit coupling.", "The remaining notes are on the crystal's structure and ground state.", "r²SCAN can give a metal moments that are too large, or that the real one lacks, and can choose the wrong order."], "structure": {"cell": {"a": 14.057, "b": 3.904, "c": 6.198, "beta": 105.46}, "sites": [["Mn", "2a", 0, 0, 0], ["Rh", "4i", 0.2764, 0, 0.3688], ["Pt", "4i", 0.0928, 0, 0.4464], ["Pt", "4i", 0.1815, 0, 0.9146], ["Pt", "4i", 0.364, 0, 0.8167], ["Pt", "4i", 0.4541, 0, 0.2716]], "relaxed_in": "r²SCAN", "starting_structure": "a calculated one from the Alexandria database"}, "values": {"is_altermagnet": false, "largest_spin_moment_within_a_sphere_μB": 4.04}, "ground_state": {"method": "r²SCAN", "program": "dft", "energy_above_hull_meV_per_atom": 24, "magnetic_order": "antiferromagnetic"}, "notes_on_the_results": {"notes": ["In the calculated order, spins are parallel out to 3.90 Å, and opposed in all of the Mn–Mn pairs at 6.20 Å and in all at 7.29 Å. The real crystal's pattern can be another.", "It isn't an altermagnet, since a translation takes one spin's atoms to the other's, which makes the two spins' bands the same at every k-point. None of the orders that were searched is one."]}}